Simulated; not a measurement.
{"formula": "La3Rh2Zn4", "space_group": "C2/m", "property": "electric field gradients and quadrupole couplings", "method": {"name": "r²SCAN", "program": "dft", "known_error": "In our tests on 74 crystals, 83 quadrupole couplings of various elements lay typically 10% from the measured ones, and within 25% four times in five, though small ones can be far off."}, "notes": ["The gradients are for atoms at rest. Vzz is the tensor's principal value of largest size. A coupling is the size of eQVzz/h, for the isotope's tabulated quadrupole moment Q (Stone, IAEA, INDC(NDS)-0833, 2021). A site's number counts its element's sites in the structure's order."], "caution": "Some of these results are doubtful; see the notes after them.", "values": {"sites": {"La1": {"Vzz_1e21_V_per_m2": -2.39, "asymmetry": 0.25, "Vzz_axis": "at 49° to its shortest bond (to Rh)", "isotope": "139La", "quadrupole_coupling_size_MHz": 11.9, "highest_NQR_line_MHz": 2.54}, "La2": {"Vzz_1e21_V_per_m2": -2.16, "asymmetry": 0.77, "Vzz_axis": "at 47° to its shortest bond (to Rh)", "isotope": "139La", "quadrupole_coupling_size_MHz": 10.8, "highest_NQR_line_MHz": 2.16}, "Rh": {"Vzz_1e21_V_per_m2": -11.1, "asymmetry": 0.74}, "Zn1": {"Vzz_1e21_V_per_m2": 7.14, "asymmetry": 0.11, "isotope": "67Zn", "quadrupole_coupling_size_MHz": 21.1, "highest_NQR_line_MHz": 6.3}, "Zn2": {"Vzz_1e21_V_per_m2": 7.98, "asymmetry": 0.7, "isotope": "67Zn", "quadrupole_coupling_size_MHz": 23.5, "highest_NQR_line_MHz": 6.54}}}, "structure": {"cell": {"a": 11.56, "b": 4.203, "c": 8.763, "beta": 110.65}, "sites": [["La", "2a", 0, 0, 0], ["La", "4i", 0.3142, 0, 0.35], ["Rh", "4i", 0.3869, 0, 0.7315], ["Zn", "4i", 0.0339, 0, 0.3714], ["Zn", "4i", 0.2773, 0, 0.9437]], "relaxed_in": "r²SCAN", "starting_structure": "a calculated one from the Alexandria database"}, "ground_state": {"method": "r²SCAN", "program": "dft", "energy_above_hull_meV_per_atom": 40, "magnetic_order": "none"}, "notes_on_the_results": {"notes": ["At Rh, Zn1 and Zn2, a coarser mesh of k-points may change the gradient by up to a quarter, or by 0.04 × 10²¹ V/m² where it is small."]}, "run_times": {"this_property": ["r²SCAN single point with electric field gradients, 2 runs (9 atoms): 37 s (972 k-points) and 51 s (2,304 k-points) on 16 vCPUs (AMD EPYC)."]}}